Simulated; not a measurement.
{"subject": "A step of wet etching: the Si–H bond of SiH₃–H, attacked in water by H₂SO₅, as an oxidant, with 3 further water molecules", "context": "The molecule can be a dissolved product of etching. The etchant is met in sulfuric acid with H₂O₂. Clusters and etchants are crossed systematically, so this needn't be a workable etch, and one step's rate isn't a film's etch rate.", "cluster_smiles": "[SiH3:1][H:2]", "etchant_smiles": "[OH:3][O:4]S(O)(=O)=O", "numbered_atoms": "1 is the centre, 2 leaves it, and 3 or an atom like it attacks, and parts from 4. Protons on N, O, S and halogens are free to move, so the names are of the starting forms.", "total_charge": 0, "method": {"search": "A learned potential (OrbMol-v2), with a correction for the solvent that we fitted to DFT, searched at random for the complexes, intermediates and saddles, with protons passing directly or by way of the other molecules. It kept only paths on which the named etchant breaks the named bond, though a water may bind the centre too, and which leave the cluster's other bonds whole. So an attack by another of the molecules, on another bond or on a capping group may be faster. Most of that search ran on a quicker network that we taught to copy the potential, which then refined the lowest. A further search sought only a 1,2-shift, in which the oxidant's O binds one end of the bond, and the other end moves on to it as the oxidant splits. All structures are closed shells, so no path by way of radicals, or of the solid's own electrons and holes, was searched.", "structures_and_vibrations": "B3LYP-D4 in PySCF, in a C-PCM continuum of water with SMD's radii (but at least 2 Å for metals), then converged the lowest candidates, followed each saddle downhill to both its ends by relaxations in short steps, and gave the vibrations, by differences of its forces. Its basis is def2-SVP on H to F, and def2-TZVP on heavier atoms without the main groups' f functions, with diffuse functions on N, chalcogens and halogens. Every structure, vibration and energy here is from DFT or beyond. ", "energies": "Final energies are single points by PySCF, in the def2-TZVPD basis with density fitting, in SMD's continuum of water at 25 °C, with SMD18's radii for Br and I and at least 2 Å for each metal. Elements past Kr have def2's scalar-relativistic core potentials, and there is no other relativity, no spin–orbit coupling and no counterpoise correction. The second continuum is C-PCM, with 1.2 times the van der Waals radii (1.32 Å for H, and at least 2.4 Å for metals) and no surface tensions. The values in a vacuum are on the same structures. There most ions with two or more negative charges don't bind their last electrons, which only the basis holds in. CCSD(T) is a composite estimate of its basis limit in a vacuum, with ωB97M-V's solvation energy added: Hartree–Fock in quadruple zeta, MP2's correlation extrapolated from triple and quadruple zeta (both by PySCF), and Psi4's DLPNO-CCSD(T) less its local MP2 in triple zeta, with its normal cut-offs, but for a tight one on pairs and looser ones on triples. The bases are jun-cc-pV(n+d)Z for H, B to F and Al to Cl, cc-pwCVnZ for the d block, and aug-cc-pwCVnZ less its highest diffuse shell for the heavier p block, with core potentials from Cu on. The d block's outer cores and the heavier p block's d shells are correlated, and other cores are frozen. On 14 small reactions of ours, the local approximation was 0.014 eV (0.6% of their mean size) from canonical CCSD(T) on average, and at most 0.04 eV (3%), and bound every complex a little too weakly.", "charges_and_bond_orders": "Charges, Wiberg's bond orders (both in intrinsic atomic orbitals) and frontier levels are ωB97M-V's in SMD. Atoms are numbered by their lines in that point's own structure, and angles are in degrees.", "free_energies": "A free energy adds to each method's energy the zero-point and thermal terms of a rigid rotor and harmonic oscillator, with Grimme's free-rotor entropy for soft modes, at 1 mol/L. Each state is the lowest arrangement that was found for it, with no symmetry number or entropy of conformers, so values are for one bond. Changes of conformer and of hydrogen bonds, the moves of protons away from an intermediate's centre or within the reactants' and products' complexes, and a metal's uptake of water are all taken to be fast.", "barriers_and_rates": "The barrier is the largest rise in free energy along the path, from the separate reactants, their complex, or any intermediate that is reached before that rise's top. B3LYP-D4, with estimated thermal terms, judges which minima off the path are so reached. But where such a minimum seemed deep enough to raise the barrier, and its way in lay within about 30 kJ/mol of that top, ωB97M-V at 25 °C settles it for all methods. Every method's barrier is along the path that is lowest by ωB97M-V, which needn't be its own lowest. Rates are Eyring's, with no tunnelling or recrossing. The continuum is that of pure water at 25 °C at every temperature, which is a rough stand-in for a hot or concentrated bath, and its own entropy is counted in the energy. Bringing molecules together costs a gas's entropy here, so a barrier from the separate reactants probably grows too fast with temperature, by roughly 15 kJ/mol in 100 K, and these rates give no reliable activation energy."}, "known_errors": "These calculations missed their check against measurements, in every method. On 31 measured rates of molecules in water, ωB97M-V's barriers are 13 kJ/mol (17%) off on average, which is over a hundredfold in rate. It orders 49 of 53 clearly different pairs of molecules' rates rightly, but its differences are about as far off as the measured ones are large. Against 19 etch rates of Si, Ge and their compounds, each taken as one site's barrier, it's 27 kJ/mol (30%) off, and orders only 16 of 21 clear pairs rightly, so it doesn't predict selectivities. Its 22 activation energies are 30 kJ/mol (51%) too low on average. No molecule tested an oxidation, fluoride's attack on Si, or any bond of Si or Ge but Si–O, and nothing tested HfO₂, ZrO₂, a low-k film or any III–V compound but AlN. For Si–Si and Si–H bonds, ωB97M-V's barriers are 4 kJ/mol (5%) off on average against five etch rates of silicon, in baths with no oxidant. In our oxidations by peroxides, ωB97M-V is on average 14 kJ/mol (about 12% of the barrier) above CCSD(T) at 100 highest saddles whose O–O is over 1.7 Å, by up to 49, but on average level with it at 292 shorter ones. So a barrier with a long O–O is probably too high, and its choice between two mechanisms with unlike O–O lengths is unreliable. The products' complex is the lowest oxidised form that was found, which may lie further steps beyond the last saddle. In our own tests, three new searches in place of the one, with an earlier and less thorough way of following them up, moved 102 barriers by 4 kJ/mol (6%) on average, 13 of them by over 10, and by at most 26. Converging and vibrating the structures again in a triple-zeta basis on every atom moved 21 smaller cases' barriers by 1.2 kJ/mol (1.4%) on average, and by at most 4. The forces leave out the grid's response. Adding it, on a finer grid, moved 34 structures' free energies by 0.3 kJ/mol on average (0.4% of a typical barrier), and by at most 3.", "separate_reactants": {"about": "The zero of every level is the cluster alone at 1 mol/L, and the etchant together with its waters at 1 mol/L, each in the continuum. That leaves out the coming together of HSO₅⁻ and H₃O⁺ from a dilute bath, whose free energy is +20 kJ/mol by ωB97M-V at 1 mol/L, from three waters round each.", "cluster": {"centre": "Si1", "centre's_charge": 0.59, "centre's_neighbours": [{"atoms": "Si1–H2", "group": "H, which leaves", "length_ang": 1.484, "bond_order": 0.97, "charge": -0.15}, {"atoms": "Si1–H3", "group": "H", "length_ang": 1.484, "bond_order": 0.97, "charge": -0.15, "angle_from_the_leaving_atom": 109}, {"atoms": "Si1–H4", "group": "H", "length_ang": 1.484, "bond_order": 0.97, "charge": -0.15, "angle_from_the_leaving_atom": 109}, {"atoms": "Si1–H5", "group": "H", "length_ang": 1.484, "bond_order": 0.97, "charge": -0.15, "angle_from_the_leaving_atom": 109}], "highest_filled_eV": -12.002, "lowest_empty_eV": 1.336}, "etchant_with_its_waters": {"molecules": "HSO₅⁻ + H₃O⁺ + 2 H₂O", "highest_filled_eV": -10.793}}, "mechanism": "oxidation in one step", "lowest_path_found": [{"point": "the reactants' complex", "molecules": "HSO₅⁻ + SiH₄ + H₃O⁺ + 2 H₂O", "free_energy_at_25_C_kJ_per_mol": {"ωB97M-V": 26.0, "PBE0-D3(BJ)": 25.2, "r²SCAN-D4": 26.6, "LC-ωPBE-D3(BJ)": 25.9, "CCSD(T)": 27.3, "ωB97M-V in C-PCM": 30.0}, "energy_without_thermal_terms_by_ωB97M-V_kJ_per_mol": -13.2, "centre": "Si1", "centre's_charge": 0.58, "centre's_neighbours": [{"atoms": "Si1–H2", "group": "H, which leaves", "length_ang": 1.482, "bond_order": 0.97, "charge": -0.14}, {"atoms": "Si1–H12", "group": "H", "length_ang": 1.483, "bond_order": 0.96, "charge": -0.15, "angle_from_the_leaving_atom": 110}, {"atoms": "Si1–H13", "group": "H", "length_ang": 1.482, "bond_order": 0.96, "charge": -0.15, "angle_from_the_leaving_atom": 110}, {"atoms": "Si1–H14", "group": "H", "length_ang": 1.485, "bond_order": 0.96, "charge": -0.15, "angle_from_the_leaving_atom": 109}]}, {"point": "saddle 1", "what": "Between the two ends of its descents, Si1–O3 forms, H2–O3 forms, Si1–H2 breaks, O3–O4 breaks, H15 moves from O3 to O10 and H17 moves from O9 to O6.", "unstable_mode_per_cm": "789i", "that_mode_mostly_changes": ["H2–O3", "Si1–H2"], "free_energy_at_25_C_kJ_per_mol": {"ωB97M-V": 154.0, "PBE0-D3(BJ)": 122.3, "r²SCAN-D4": 88.0, "LC-ωPBE-D3(BJ)": 174.5, "CCSD(T)": 126.2, "ωB97M-V in C-PCM": 160.2}, "energy_without_thermal_terms_by_ωB97M-V_kJ_per_mol": 119.1, "centre": "Si1", "centre's_charge": 0.68, "centre's_neighbours": [{"atoms": "Si1–H2", "group": "H, which leaves", "length_ang": 1.596, "bond_order": 0.59, "charge": -0.01}, {"atoms": "Si1–O3", "group": "OH(O)", "length_ang": 2.894, "bond_order": 0.12, "charge": -0.41, "hydrogen_bonds_accepted": 0, "angle_from_the_leaving_atom": 9}, {"atoms": "Si1–H12", "group": "H", "length_ang": 1.476, "bond_order": 0.96, "charge": -0.12, "angle_from_the_leaving_atom": 107}, {"atoms": "Si1–H13", "group": "H", "length_ang": 1.478, "bond_order": 0.96, "charge": -0.11, "angle_from_the_leaving_atom": 105}, {"atoms": "Si1–H14", "group": "H", "length_ang": 1.481, "bond_order": 0.95, "charge": -0.12, "angle_from_the_leaving_atom": 105}], "other_changing_bonds": [{"atoms": "H2–O3", "length_ang": 1.337, "bond_order": 0.33}, {"atoms": "O3–O4", "length_ang": 1.793, "bond_order": 0.56}, {"atoms": "O6–H17", "length_ang": 1.532, "bond_order": 0.18}, {"atoms": "O9–H17", "length_ang": 1.028, "bond_order": 0.64}]}, {"point": "the products' complex", "molecules": "SiH₃SO₄⁻ + H₃O⁺ + 3 H₂O", "free_energy_at_25_C_kJ_per_mol": {"ωB97M-V": -407.7, "PBE0-D3(BJ)": -406.6, "r²SCAN-D4": -399.3, "LC-ωPBE-D3(BJ)": -413.9, "CCSD(T)": -417.6, "ωB97M-V in C-PCM": -409.2}, "energy_without_thermal_terms_by_ωB97M-V_kJ_per_mol": -457.9, "centre": "Si1", "centre's_charge": 1.01, "centre's_neighbours": [{"atoms": "Si1–H2", "group": "H(O), which leaves", "length_ang": 6.598, "bond_order": 0, "charge": 0.42}, {"atoms": "Si1–O4", "group": "O(S)", "length_ang": 1.7, "bond_order": 0.66, "charge": -0.94, "hydrogen_bonds_accepted": 1}, {"atoms": "Si1–H12", "group": "H", "length_ang": 1.477, "bond_order": 0.93, "charge": -0.16}, {"atoms": "Si1–H13", "group": "H", "length_ang": 1.475, "bond_order": 0.94, "charge": -0.15}, {"atoms": "Si1–H14", "group": "H", "length_ang": 1.476, "bond_order": 0.93, "charge": -0.16}]}], "barrier": {"at_25_C_kJ_per_mol": {"ωB97M-V": 154.0, "PBE0-D3(BJ)": 122.3, "r²SCAN-D4": 88.0, "LC-ωPBE-D3(BJ)": 174.5, "CCSD(T)": 126.2, "ωB97M-V in C-PCM": 160.2}, "range_over_the_methods_kJ_per_mol": 86.5, "that_range_as_percent_of_ωB97M-V's_barrier": 56, "by_ωB97M-V_it_runs": "from the separate reactants to saddle 1", "its_parts_by_ωB97M-V_kJ_per_mol": {"energy_in_a_vacuum": 127.1, "the_continuum": -8.0, "zero_point_energy": -4.1, "thermal_enthalpy": 0.8, "minus_T_times_entropy": 38.3}, "the_same_rise_by_the_structures'_B3LYP-D4_kJ_per_mol": 112.4}, "rates": [{"celsius": 25, "barrier_by_ωB97M-V_kJ_per_mol": 154.0, "log10_of_the_rate_per_second_with_1_mol_per_L_of_etchant_with_its_parts_together": {"ωB97M-V": -14.2, "PBE0-D3(BJ)": -8.6, "r²SCAN-D4": -2.6, "LC-ωPBE-D3(BJ)": -17.8, "CCSD(T)": -9.3, "ωB97M-V in C-PCM": -15.3}}, {"celsius": 80, "barrier_by_ωB97M-V_kJ_per_mol": 161.3, "log10_of_the_rate_per_second_with_1_mol_per_L_of_etchant_with_its_parts_together": {"ωB97M-V": -11.0, "PBE0-D3(BJ)": -6.3, "r²SCAN-D4": -1.2, "LC-ωPBE-D3(BJ)": -14.0, "CCSD(T)": -6.9, "ωB97M-V in C-PCM": -11.9}}, {"celsius": 130, "barrier_by_ωB97M-V_kJ_per_mol": 167.9, "log10_of_the_rate_per_second_with_1_mol_per_L_of_etchant_with_its_parts_together": {"ωB97M-V": -8.8, "PBE0-D3(BJ)": -4.7, "r²SCAN-D4": -0.3, "LC-ωPBE-D3(BJ)": -11.5, "CCSD(T)": -5.2, "ωB97M-V in C-PCM": -9.6}}], "net_reaction": {"about": "That bond's reaction with the neutral reagent, between separate molecules in the continuum with no explicit water, each at 1 mol/L but for water, which is pure. The path's own products may differ from these, as by taking up water. Against eight measured equilibria, ωB97M-V's net reactions are 28 kJ/mol (109%) too favourable for the four in which HF replaces a borate's OH, and 6 (47%) off on average for the rest.", "smiles": "O=S(=O)(O)OO + [SiH4] >> O=S(=O)(O)O + O[SiH3]", "free_energy_at_25_C_kJ_per_mol": {"ωB97M-V": -434.8, "PBE0-D3(BJ)": -428.2, "r²SCAN-D4": -422.7, "LC-ωPBE-D3(BJ)": -438.7, "CCSD(T)": -444.8, "ωB97M-V in C-PCM": -431.3}, "energy_without_thermal_terms_by_ωB97M-V_kJ_per_mol": -442.0}, "other_saddles_or_held_points": {"about": "These are the structures' own B3LYP-D4 energies, with no thermal terms, above the reactants' complex. None is on the paths above.", "list": [{"between": ["the reactants' complex", "the products' complex"], "is_a_saddle": true, "energy_kJ_per_mol": 110.9, "changing_bonds_ang": ["Si–H 1.56", "Si–O 1.87", "H–O 1.76", "O–O 1.68", "O–H 1.53", "O–H 1.47", "O–H 1.03", "O–H 1.04"]}]}, "starts_in_the_search": 12035, "doubts": ["Some of these results are doubtful; see the notes after them."], "series": ["Si–H, with H or SiH₃ on the centre, in which what changes is the number of SiH₃ groups on the centre", "Si–H, with H or GeH₃ on the centre, in which what changes is the number of GeH₃ groups on the centre", "Si–H, with H or OH on the centre, in which what changes is the number of OH groups on the centre", "Si–H, with H or F on the centre, in which what changes is the number of F groups on the centre", "Si–H, with H or NH₂ on the centre, in which what changes is the number of NH₂ groups on the centre", "Si–H, with H or CH₃ on the centre, in which what changes is the number of CH₃ groups on the centre", "SiH₃–H with each etchant"], "structures_ang": {"the separate cluster": ["Si 0.000 0.000 0.000", "H 0.096 1.354 0.601", "H 1.251 -0.303 -0.740", "H -0.196 -1.005 1.074", "H -1.151 -0.045 -0.936"], "the reactants' complex": ["Si -2.668 0.684 1.139", "H -2.363 2.122 1.328", "O 1.255 1.433 1.271", "O 0.386 1.400 0.125", "S 1.238 1.678 -1.275", "O 2.289 0.657 -1.302", "O 1.748 3.025 -1.202", "O 0.162 1.450 -2.224", "O 1.068 -1.267 1.741", "O -0.737 -1.311 -2.100", "O 1.396 -1.770 -0.784", "H -2.601 0.333 -0.300", "H -1.706 -0.145 1.904", "H -4.040 0.410 1.638", "H 1.228 -1.686 0.215", "H -0.593 -0.354 -2.260", "H 0.182 -1.448 2.100", "H 1.273 0.470 1.518", "H -1.552 -1.356 -1.573", "H 1.690 -1.706 2.344", "H 1.861 -0.911 -1.031", "H 0.483 -1.707 -1.271"], "saddle 1": ["Si 1.245 1.921 -1.693", "H -0.106 1.098 -1.480", "O -0.968 0.169 -1.054", "O -2.271 -0.941 -0.522", "S -2.397 -0.894 1.043", "O -1.307 -1.727 1.604", "O -3.704 -1.486 1.291", "O -2.272 0.498 1.475", "O 1.102 -0.917 1.354", "O 1.034 -1.710 -1.161", "O 0.363 1.519 1.473", "H 2.312 1.213 -0.959", "H 0.954 3.271 -1.165", "H 1.470 1.920 -3.157", "H -0.317 -0.580 -1.180", "H -0.600 1.311 1.495", "H 0.160 -1.289 1.531", "H 0.956 0.106 1.394", "H 1.748 -1.621 -1.814", "H 0.770 -2.645 -1.188", "H 0.555 1.957 2.317", "H 1.272 -1.173 0.397"], "the products' complex": ["Si -2.519 -1.757 -0.101", "H 3.189 1.276 1.224", "O 2.984 0.780 0.416", "O -0.902 -1.249 0.031", "S -0.041 -1.234 1.405", "O 1.333 -1.366 0.944", "O -0.329 0.060 2.015", "O -0.531 -2.363 2.174", "O 1.247 1.905 -1.096", "O 0.324 -0.171 -2.303", "O -0.628 2.391 0.577", "H -3.314 -1.099 0.956", "H -2.909 -1.302 -1.449", "H -2.580 -3.227 0.017", "H 2.448 0.006 0.707", "H -0.048 -0.665 -1.544", "H 0.473 2.155 -0.464", "H 1.987 1.526 -0.490", "H 1.018 -0.743 -2.668", "H 0.910 1.103 -1.640", "H -0.602 1.566 1.116", "H -1.510 2.408 0.172"]}, "notes_on_the_results": {"doubts": ["The structures' own method gives a barrier 42 kJ/mol lower, so ωB97M-V's own saddle may lie elsewhere."]}, "run_times": ["search by a learned potential (OrbMol-v2) plus a model of solvation, 4 runs (17 to 22 atoms): 197 to 1,636 s each on 16 vCPUs (AMD EPYC, Intel Xeon).", "convergence of saddles, with the descents to their ends, by B3LYP-D4 in C-PCM water, in PySCF, 2 runs (22 atoms): 642 to 645 s each on 8 vCPUs (AMD EPYC, Intel Xeon).", "relaxation of the lowest candidates by B3LYP-D4 in C-PCM water, in PySCF, 4 runs (17 to 22 atoms): 199 to 1,300 s each on 8 vCPUs (AMD EPYC).", "search by a learned potential (OrbMol-v2) plus a model of solvation (22 atoms): 409 s on 32 vCPUs (AMD EPYC).", "vibrations by B3LYP-D4 in C-PCM water, in PySCF, 6 runs (17 to 22 atoms): 233 to 541 s each on 16 vCPUs (AMD EPYC, Intel Xeon).", "def2-TZVPD single points in PySCF, in four functionals in SMD water, and in ωB97M-V also in C-PCM and a vacuum, 10 runs (5 to 22 atoms): 30 to 859 s each on 4 vCPUs (AMD EPYC, Intel Xeon).", "search by a learned potential (OrbMol-v2) plus a model of solvation, 4 runs (5 to 8 atoms): 16 to 193 s each on 4 vCPUs (AMD EPYC).", "relaxation of the lowest candidates by B3LYP-D4 in C-PCM water, in PySCF, 4 runs (5 to 8 atoms): 15 to 68 s each on 4 vCPUs (AMD EPYC).", "vibrations by B3LYP-D4 in C-PCM water, in PySCF, 4 runs (5 to 8 atoms): 13 to 151 s each on 4 vCPUs (AMD EPYC)."]}